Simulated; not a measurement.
{"formula": "AlV3O9", "space_group": "C2/c", "property": "lattice thermal conductivity", "of": {"temperature_K": 300}, "method": {"name": "the phonons' Boltzmann equation by relaxation times, with three-phonon and isotope scattering, and wave-like tunnelling between branches, on forces from r²SCAN", "program": "The DFT code and phono3py 4.13, with our own scripts for the force constants", "known_error": "In our tests near 300 K, some in PBEsol, crystals that were too anharmonic for this method or had imaginary modes came out at 0.3 to 4 times the measured value."}, "notes": ["The crystal is taken as perfectly ordered, and any mixing of its elements on one kind of site, as in a solid solution, would usually lower the conductivity, and greatly if their masses differ widely.", "An element's sites are numbered in the order in which the structure lists them.", "Wavevectors q are in the reciprocal axes of the conventional cell.", "The remaining notes are on the crystal's structure and ground state.", "In our tests on thirteen oxides of pentavalent V, the gap in r²SCAN was from 13% narrower than the measured one to 30% wider, and more often wider."], "caution": "Some of these results are doubtful; see the notes after them.", "structure": {"cell": {"a": 13.834, "b": 6.854, "c": 9.838, "beta": 125.85}, "sites": [["Al", "4c", 0.25, 0.25, 0], ["V", "4e", 0, 0.4858, 0.25], ["V", "8f", 0.1248, 0.1031, 0.1823], ["O", "4a", 0, 0, 0], ["O", "8f", 0.0734, 0.3337, 0.1939], ["O", "8f", 0.1033, 0.3762, 0.9076], ["O", "8f", 0.1693, 0.0355, 0.8476], ["O", "8f", 0.2333, 0.1294, 0.1586]], "relaxed_in": "r²SCAN", "starting_structure": "a calculated one from the Alexandria database"}, "values": {"conductivity_W_per_m_K": null}, "ground_state": {"method": "r²SCAN", "program": "dft", "energy_above_hull_meV_per_atom": 5, "magnetic_order": "none"}, "notes_on_the_results": {"notes": ["The conductivity isn't settled, since the fitted force constants give imaginary phonons, among them one of 14i cm⁻¹ at q = (0, 3/5, 0) (in the Brillouin zone of C2/c), with 72% of its kinetic energy on O (21% on O4 and 15% on O1) and 24% on V (20% on V2), so the crystal may be unstable at 0 K in this method, though the error from the fit or the k-points can be as large in a soft mode.", "With the imaginary modes simply left out, phono3py gives 2.3 W/(m K) at 300 K, as a mean over directions, with principal values from 2.0 to 2.5. That is by relaxation times and tunnelling, and without four-phonon scattering. It may be far off, and counts as no value. In our test in DFT, five real crystals with modes of up to 110i cm⁻¹ came out at 0.3 to 1.9 times their measured conductivities.", "A separate calculation of its harmonic spectrum, by frozen waves, found no imaginary mode at its own wavevectors."]}, "run_times": {"this_property": ["Drawing of randomly displaced supercells: 3 s on 4 vCPUs (Intel Xeon).", "r²SCAN single point, 74 runs: from 9 s (104 atoms, 2 k-points) to 42 s (130 atoms, 6 k-points) on 16 vCPUs (AMD EPYC), summing to 21 min.", "r²SCAN DFPT permittivity and Born charges with their ground state (26 atoms, 45 k-points, further k-points of its own for the field's response): 22 s on 16 vCPUs (AMD EPYC).", "phono3py, harmonic phonons, after a fit of force constants to given forces (26 atoms, 210 q-points): 3.3 min on 16 vCPUs (Intel Xeon).", "phono3py, phonon Boltzmann transport by relaxation times with three-phonon scattering, after a fit of force constants to given forces (26 atoms, 210 q-points): 5.2 min on 16 vCPUs (Intel Xeon).", "Together these used 7.9 vCPU-hours."]}}